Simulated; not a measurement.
{"formula": "Mg3FeAl9Si5", "space_group": "P-62m", "property": "surface energy and work function", "of": {"face": "(1 0 -1 1)", "terminations": ["Al, with MgSi at 0.61 Å beneath it as cut", "Al, with Si at 0.24 Å beneath it as cut"]}, "method": {"name": "r²SCAN on a slab", "program": "dft", "known_error": "In our r²SCAN tests, work functions were 0.2 eV too low on average and up to 0.7 (37 faces of 16 crystals), and five elements' mean surface energies within 21% of measurement; compounds' are untested."}, "notes": ["The slab has no spin, so any moment that Fe would take up at the face is left out.", "The surface stress is rough: in our test on one face of a metal, it went from 0.8 to 1.9 N/m with the mesh and the thickness.", "The slab's two sides differ, so its energy and stress are their means, and any pair of numbers is in the order of the terminations.", "The slab is bare and stoichiometric. A learned potential (PET-OMat) chose its cut and starting positions, from which r²SCAN relaxed it, with its middle held. A reconstruction may have been missed, and no other thickness was tried.", "The remaining notes are on the crystal's structure and ground state.", "r²SCAN puts the magnetic metals Cr, Fe and Co too low in energy beside many of their compounds, so one that has been made can seem unstable, most of all where that element is among its competing phases."], "caution": "Some of these results are doubtful; see the notes after them.", "structure": {"cell": {"a": 6.588, "c": 7.839}, "sites": [["Mg", "3f", 0.4173, 0, 0], ["Fe", "1b", 0, 0, 0.5], ["Al", "3g", 0.3751, 0, 0.5], ["Al", "6i", 0.7507, 0, 0.2784], ["Si", "1a", 0, 0, 0], ["Si", "4h", "1/3", "2/3", 0.2614]], "relaxed_in": "r²SCAN", "starting_structure": "a measured one from the Crystallography Open Database", "slab": {"atoms": 54, "thickness_A": 13.8, "surface_cell": {"a": 6.59, "b": 10.24, "gamma": 71.2}}}, "values": {"mean_surface_energy_J_per_m2": 1.11, "work_function_eV": [4.27, 4.17], "mean_tensile_surface_stress_averaged_over_directions_N_per_m": 1.4, "outer_atoms_move_out_from_slab_middle_A": [{"Al": -0.07}, {"Al": -0.18}]}, "ground_state": {"method": "r²SCAN", "program": "dft", "energy_above_hull_meV_per_atom": 32, "magnetic_order": "none"}, "notes_on_the_results": {"notes": ["Relaxing moves Al atoms by up to 1.0 Å, so the values are of a face that has rearranged, and may no longer end as it was cut.", "The cut breaks 12.5 Al–Si (2.52 to 2.79 Å), 9.4 Al–Al (2.79 to 2.84 Å), 6.3 Mg–Si (2.75 to 2.85 Å), 3.1 Fe–Al (2.39 to 2.47 Å) and 3.1 Mg–Al (3.10 Å) bonds per nm², besides 6.3 Mg–Al (3.24 Å), 3.1 Mg–Mg (3.43 Å) and 1.6 Al–Al (3.02 Å) contacts, for the two new faces together.", "Another cut of this face gives 1.05 J/m², as the mean of its two sides."]}, "run_times": {"this_property": ["The learned potential PET-OMat, first guess at the structure, which DFT may not use (18 atoms): 8 s on 4 vCPUs (AMD EPYC).", "The learned potential PET-OMat, screening and relaxations of candidate slabs, 3 runs (at most 112 atoms): from 85 s (1 face) to 5.0 min (12 faces) on 16 vCPUs (AMD EPYC), summing to 8.7 min.", "r²SCAN relaxation in a fixed cell, 4 runs (cell with vacuum): from 24 s (36 atoms, 36 k-points, 5 steps) to 2.1 min (54 atoms, 24 k-points, 8 steps) on 16 vCPUs (AMD EPYC), summing to 4.8 min.", "r²SCAN single point, 7 runs: from 17 s (18 atoms, 9×9×9 k-mesh) to 2.2 min (54 atoms, 54 k-points, cell with vacuum) on 16 vCPUs (AMD EPYC), summing to 7.5 min.", "Together these used 5.6 vCPU-hours.", "These runs were for 4 cuts of its faces together."]}}